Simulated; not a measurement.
{"formula": "Cu2RhF6", "space_group": "Pnnm", "property": "electronic permittivity and Born charges", "method": {"name": "HSE06 perturbation theory, with the ions held, on the structure from r²SCAN, in its magnetic order", "program": "dft", "known_error": "In our tests of HSE06 on 15 magnetic insulators, beside four in which it gave no value or didn't finish, the electronic permittivity was typically 6% from the measured one, and no crystal's mean error was much over 10%, except in two compounds of Eu, whose values were 20 and 51% too high."}, "notes": ["HSE06, or a U, can also open a gap in a crystal that is really a metal, and an insulator's response then doesn't apply to it.", "The structure's stability wasn't tested in HSE06.", "The remaining notes are on the crystal's structure and ground state.", "Without a U, r²SCAN can turn an insulating oxide or halide with moments into a metal.", "r²SCAN can give a metal moments that are too large, or that the real one lacks, and can choose the wrong order."], "caution": "Some of these results are doubtful; see the notes after them.", "values": {"electronic_permittivity": null, "refractive_index": null, "principal_refractive_indices": null, "birefringence": null, "reflectance_below_the_gap": null, "electronic_polarisability_Å3_per_formula_unit": null, "electronic_permittivity_tensor": null, "born_charges_e": null}, "structure": {"cell": {"a": 4.689, "b": 5.659, "c": 8.69}, "sites": [["Cu", "4e", 0, 0, 0.1851], ["Rh", "2c", 0, 0.5, 0], ["F", "4g", 0.1758, 0.1766, 0], ["F", "8h", 0.2444, 0.6444, 0.1633]], "relaxed_in": "r²SCAN", "starting_structure": "a calculated one from the Alexandria database"}, "ground_state": {"method": "r²SCAN", "program": "dft", "energy_above_hull_meV_per_atom": 88, "magnetic_order": "ferromagnetic", "kind_of_order_is_decided_in_this_method": false}, "notes_on_the_results": {"notes": ["The numbers that follow are only as calculated, and are too unsure to count as results. The response to a field didn't converge with the k-points of our usual mesh, and a run on a finer one gave no result. In HSE06 the least direct gap is under our limit of 0.3 eV, below which the response to a field may not be converged.", "Electronic permittivity ε∞, with the ions held: 3.29 along a, 4.20 along b and 19.98 along c, with a mean of 9.16. Well below the gap and above the vibrations, the mean gives a refractive index of 3.026, and the birefringence is 2.657.", "Born charges in e, as means over directions: Cu +1.76 (principal values +1.54, +1.56 and +2.17), Rh +3.91 (principal values +2.11, +3.07 and +6.53), F1 +0.50 (principal values −1.87, −0.50 and +3.86), F2 −2.10 (principal values −5.56, −0.93 and +0.18).", "The crystal has no gap in r²SCAN, and a separate run found one of 0.18 eV in HSE06.", "Where the gap without exact exchange is narrow or closed, as it is here, HSE06's electronic permittivity can be far off.", "The remaining notes are on the crystal's structure and ground state.", "The magnetic order is undecided, since the lowest states are too close to rank with confidence."]}, "run_times": {"this_property": ["HSE06 single point (18 atoms, 36 k-points, spin-polarised): 50 s on 16 vCPUs (Intel Xeon).", "HSE06 DFPT permittivity and Born charges with their ground state (18 atoms, 36 k-points, spin-polarised): 33 min on 32 vCPUs (AMD EPYC).", "PBEsol+U single point, 4 runs (18 atoms, spin-polarised): from 16 s to 28 s (both of those: 36 k-points) on 4 vCPUs (Intel Xeon), summing to 80 s.", "PBEsol+U single point (18 atoms, 384 k-points, spin-polarised): 16 s on 16 vCPUs (AMD EPYC).", "PBEsol+U search for the lowest filling of the orbitals, 2 runs (18 atoms, 12 k-points, spin-polarised, light settings): 18 s to 3.6 min each on 4 vCPUs (Intel Xeon).", "PBEsol+U single point with band energies, 2 runs (18 atoms, 384 k-points, spin-polarised): 12 s (bands at 4 k-points) and 22 s (bands at 188 k-points) on 16 vCPUs (AMD EPYC).", "HSE06 DFPT permittivity and Born charges with their ground state, unfinished (18 atoms, 128 k-points, spin-polarised): 10 h on 32 vCPUs (Intel Xeon).", "Together these used 338 vCPU-hours."]}}